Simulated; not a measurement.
{"material": "amorphous SiO₂/largely crystalline HfO₂ with an oxide layer of 75% Ho and 25% Ge", "family": "dipole layers between amorphous silica and largely crystalline hafnia", "design": {"dopant": "Ho", "codopant": "Ge", "share": 25}, "added_cations_1e14_per_cm2": {"Ge": 1.81, "Ho": 5.44}, "method": "Learned potentials made this structure. NEP89 quenched the two films, and PET-MAD relaxed them, and then, with every mass set to 25 u, melted the middle of the stack at 5000 K, held it at 3200 K for 4.5 ps, cooled it to 1400 K in 9 ps and then to 100 K, and relaxed it. r²SCAN in our DFT code at 500 eV (PAW, Γ point, dipole correction) then relaxed it for up to 12 steps, towards 0.12 eV/Å. Atoms tagged 0 stayed where the potentials put them, and those tagged 2 moved as one body. The undoped stacks' and crystalline oxides' values were calculated beforehand in our DFT code, with the same PAW files. A threshold shift is the vacuum step of a blank, which is the same stack with a layer of HfO₂, less this stack's. The learned potential is poor for open 4f shells, so it melted Y in place of Ho, and only the DFT relaxation tells the two apart. There Ho is trivalent, with its 4f electrons held in the core, so their levels are left out of the gap.", "check_against_measurements": "This method missed its check: for six elements, differences between mean shifts were 0.32 V off, where 0.25 was allowed and predicting no change gives 0.44. That supports a large change's direction, and not its size. The other quantities are unchecked. No measured shift was compared for Ge. No measured shift was compared for Ho.", "limits": "There is no silicon channel, gate metal or fixed charge, and the layer was put at the interface by hand. The potentials have no explicit long-range electrostatics. PET-MAD's energies favour large dipoles more than r²SCAN's do, so it probably exaggerates differences between layers. The slab's free faces can set its gap. The melt's height is fixed by an assumed volume for each oxide, which the added thickness mostly repeats.", "note": "This is one small glass. Its step scatters from glass to glass by 0.6 to 1.2 V, depending on the layer, so only the mean of many is a prediction. A state's shares are as our DFT code divides it among the atoms, and another division would give other shares.", "caution": "Some of these results are doubtful; see the notes after them.", "zero_of_the_shifts": "The blank only adds HfO₂ to HfO₂, which should shift nothing, yet its vacuum step lies 0.26 ± 0.05 V from that of the stack with no layer, for an unknown cause. So the zero of these shifts is unsure by about that much, and those from the blank were mostly more negative than the measured ones.", "threshold_shift_of_all_cells_V": {"mean": -0.332, "standard_error": 0.077, "cells": 127, "mean_from_the_stack_with_no_layer": -0.067}, "r2SCAN": {"vacuum_step_hafnia_less_silica_eV": -2.852, "slab_gap_eV": 3.418, "highest_filled_state_shares": {"O": 0.94, "Si": 0.03, "Hf": 0.0, "Ho": 0.03, "Ge": 0.0}, "lowest_empty_state_shares": {"O": 0.43, "Si": 0.0, "Hf": 0.52, "Ho": 0.0, "Ge": 0.04}, "threshold_shift_V": 1.707, "largest_force_left_eV_per_angstrom": 0.12, "dopants": {"Ge": {"effective_coordination_number": 4.41, "oxygen_bond_angstrom": 1.795, "share_of_its_oxygens_on_Si": 0.22, "share_of_its_oxygens_on_Hf": 0.78}, "Ho": {"effective_coordination_number": 5.3, "oxygen_bond_angstrom": 2.254, "share_of_its_oxygens_on_Si": 0.57, "share_of_its_oxygens_on_Hf": 0.61}}, "Si_O_Si_bridges": 39, "oxygens_on_one_Si": 18, "O_O_bonds": 0}, "structure_from_the_learned_potentials": {"cell_angstrom": [10.5, 10.5, 29.0], "elements": "O O O O O O O O O Si O O Si Si O Si Si Si O O O O O O O Si O O O O O Si O O O O O O O O O O Si Si Si O Si O O O Si O O O Si Si O O Si Si Si O Si O Si Si O O Si O Si Si O Hf O O Hf Hf Hf O O Hf Hf O O O O Hf O O O O Hf Hf Hf Hf Hf O O O O Hf Hf O O O Hf O Hf O O O Hf Hf O O Hf O O Hf O Hf O O O Hf Hf O O O O O O Hf O O O O O O O O O O Ho Ge Ho O O O O Ho O O O O O O Ge O O O Ho Ho Ho", "tags": "011011101101010001010010001001110010000111001101111111010001000001001111211122121221111211221111112221122222122211212222221212211111221222121111111111111111111111111", "positions_angstrom": [[2.528, 2.356, 7.759], [0.435, 8.663, 10.05], [10.113, 0.662, 10.335], [9.384, 2.866, 5.486], [1.542, 0.9, 12.333], [0.657, 5.252, 11.916], [0.381, 5.388, 15.314], [5.701, 1.542, 8.144], [4.397, 1.422, 10.232], [2.002, 8.362, 9.769], [9.777, 0.232, 5.756], [2.628, 7.534, 10.979], [1.121, 2.605, 8.533], [0.534, 1.582, 11.288], [4.651, 5.591, 5.216], [5.046, 5.304, 8.371], [5.757, 1.38, 6.532], [9.736, 9.708, 9.807], [10.267, 6.33, 7.572], [8.567, 4.858, 12.457], [6.161, 8.542, 7.874], [0.676, 4.146, 8.376], [4.126, 2.292, 13.645], [8.3, 8.687, 6.204], [2.06, 7.514, 8.357], [2.782, 2.344, 6.14], [2.752, 9.83, 9.711], [6.246, 7.569, 5.431], [6.214, 5.723, 7.339], [7.095, 7.832, 12.67], [9.324, 7.11, 11.583], [9.659, 5.526, 11.436], [2.756, 3.814, 5.453], [6.211, 10.37, 6.057], [6.834, 2.304, 10.593], [10.495, 1.789, 7.692], [9.468, 9.701, 8.21], [2.093, 6.323, 6.047], [4.251, 1.66, 5.918], [5.209, 9.244, 10.169], [1.314, 2.417, 10.124], [8.453, 9.375, 10.752], [6.706, 8.83, 6.377], [8.045, 3.649, 6.073], [4.096, 0.618, 13.521], [3.871, 10.335, 12.151], [3.29, 5.213, 6.035], [3.101, 0.242, 14.779], [6.275, 1.496, 16.025], [4.804, 6.666, 9.236], [4.061, 10.358, 10.527], [5.333, 3.956, 9.264], [8.065, 1.354, 14.361], [7.089, 7.346, 10.07], [1.117, 7.121, 7.086], [6.796, 0.454, 14.871], [1.428, 1.684, 5.492], [7.371, 4.934, 5.244], [9.78, 4.975, 8.338], [0.649, 3.92, 15.936], [6.162, 5.963, 5.734], [6.855, 2.518, 6.096], [9.676, 9.382, 6.64], [8.59, 4.231, 7.513], [10.389, 1.69, 6.06], [5.79, 7.972, 9.337], [3.717, 4.89, 7.565], [0.492, 8.458, 6.394], [7.947, 7.939, 11.316], [9.312, 5.123, 9.883], [5.599, 2.342, 9.566], [0.349, 7.012, 15.269], [3.499, 9.057, 23.784], [2.236, 4.519, 18.963], [5.593, 2.767, 18.607], [3.646, 5.172, 20.163], [1.75, 2.656, 23.353], [1.75, 7.905, 23.351], [8.191, 2.29, 16.352], [7.002, 6.616, 23.72], [8.346, 2.858, 18.621], [3.499, 5.241, 22.253], [5.25, 7.904, 23.352], [8.695, 5.341, 18.483], [2.908, 2.672, 18.72], [0.095, 2.264, 19.356], [6.455, 8.053, 19.391], [0.003, 10.491, 22.252], [10.253, 7.551, 19.726], [3.307, 7.814, 19.703], [10.498, 3.807, 23.777], [5.248, 9.371, 21.964], [1.78, 0.978, 19.099], [5.255, 1.029, 19.522], [4.949, 6.78, 19.754], [9.265, 9.138, 16.303], [4.166, 6.118, 16.067], [8.894, 0.519, 17.48], [0.001, 6.617, 23.72], [3.501, 1.367, 23.726], [1.75, 4.12, 21.962], [8.968, 0.96, 19.468], [2.099, 9.405, 16.345], [8.752, 9.375, 21.96], [1.752, 1.394, 21.772], [8.753, 6.646, 21.765], [8.75, 2.654, 23.346], [0.001, 9.058, 23.777], [6.683, 4.414, 18.262], [6.997, 3.805, 23.773], [5.246, 1.392, 21.766], [7.001, 1.365, 23.716], [8.352, 7.076, 19.48], [1.454, 8.394, 20.015], [5.25, 6.643, 21.768], [7.355, 9.591, 15.581], [5.248, 2.655, 23.347], [8.749, 4.124, 21.958], [8.755, 1.395, 21.764], [10.499, 5.24, 22.251], [1.752, 6.642, 21.768], [7.0, 10.489, 22.251], [0.098, 10.354, 20.122], [3.5, 3.808, 23.779], [1.568, 7.528, 14.357], [6.999, 5.24, 22.251], [3.5, 10.49, 22.257], [9.928, 2.895, 15.52], [2.747, 5.511, 17.396], [9.298, 7.474, 14.932], [3.412, 0.279, 20.137], [2.192, 0.845, 17.118], [1.753, 9.369, 21.96], [8.751, 7.907, 23.348], [8.311, 8.141, 17.725], [3.5, 6.615, 23.723], [0.0, 1.366, 23.723], [5.247, 4.122, 21.957], [3.722, 8.13, 16.449], [7.0, 9.056, 23.776], [7.089, 0.366, 20.04], [0.368, 4.846, 20.002], [5.016, 0.049, 17.853], [1.941, 3.131, 15.412], [7.468, 6.272, 14.01], [9.814, 3.955, 18.897], [0.862, 1.449, 14.239], [0.524, 4.064, 17.563], [4.689, 3.987, 15.927], [5.975, 6.875, 15.552], [6.821, 5.48, 20.093], [3.984, 1.995, 16.632], [7.462, 4.074, 16.459], [5.631, 0.14, 13.852], [3.807, 5.392, 13.997], [1.638, 9.452, 18.365], [10.032, 2.337, 12.347], [0.319, 10.165, 15.452], [4.769, 3.884, 14.149], [5.374, 5.96, 17.892], [0.543, 7.892, 16.648], [6.358, 4.132, 13.547], [5.991, 8.583, 17.154], [2.245, 6.381, 12.624], [7.877, 2.794, 12.357]]}, "structure_after_r2SCAN": {"cell_angstrom": [10.5, 10.5, 29.0], "elements": "O O O O O O O O O Si O O Si Si O Si Si Si O O O O O O O Si O O O O O Si O O O O O O O O O O Si Si Si O Si O O O Si O O O Si Si O O Si Si Si O Si O Si Si O O Si O Si Si O Hf O O Hf Hf Hf O O Hf Hf O O O O Hf O O O O Hf Hf Hf Hf Hf O O O O Hf Hf O O O Hf O Hf O O O Hf Hf O O Hf O O Hf O Hf O O O Hf Hf O O O O O O Hf O O O O O O O O O O Ho Ge Ho O O O O Ho O O O O O O Ge O O O Ho Ho Ho", "tags": "011011101101010001010010001001110010000111001101111111010001000001001111211122121221111211221111112221122222122211212222221212211111221222121111111111111111111111111", "positions_angstrom": [[2.528, 2.356, 7.759], [0.496, 8.839, 10.069], [9.922, 0.783, 10.27], [9.384, 2.866, 5.486], [1.388, 0.659, 12.202], [0.652, 5.19, 11.802], [0.243, 5.114, 15.015], [5.701, 1.542, 8.144], [4.46, 1.416, 10.262], [2.021, 8.433, 9.709], [9.777, 0.232, 5.756], [2.622, 7.616, 10.94], [1.121, 2.605, 8.533], [0.478, 1.546, 11.226], [4.651, 5.591, 5.216], [5.046, 5.304, 8.371], [5.757, 1.38, 6.532], [9.71, 9.766, 9.796], [10.267, 6.33, 7.572], [8.551, 4.792, 12.397], [6.161, 8.542, 7.874], [0.676, 4.146, 8.376], [4.053, 2.031, 13.637], [8.3, 8.687, 6.204], [2.06, 7.514, 8.357], [2.782, 2.344, 6.14], [2.855, 9.833, 9.477], [6.246, 7.569, 5.431], [6.214, 5.723, 7.339], [7.083, 7.735, 12.586], [9.355, 7.07, 11.522], [9.64, 5.481, 11.389], [2.756, 3.814, 5.453], [6.211, 10.37, 6.057], [6.899, 2.292, 10.517], [10.495, 1.789, 7.692], [9.468, 9.701, 8.21], [2.093, 6.323, 6.047], [4.251, 1.66, 5.918], [5.277, 9.225, 10.17], [1.333, 2.37, 10.119], [8.476, 9.353, 10.776], [6.706, 8.83, 6.377], [8.045, 3.649, 6.073], [3.971, 0.377, 13.356], [3.686, 10.209, 11.962], [3.29, 5.213, 6.035], [2.968, -0.027, 14.593], [6.146, 1.21, 15.744], [4.815, 6.655, 9.258], [4.099, 10.333, 10.396], [5.324, 3.958, 9.278], [7.928, 1.086, 14.067], [7.15, 7.318, 9.993], [1.117, 7.121, 7.086], [6.675, 0.171, 14.584], [1.428, 1.684, 5.492], [7.371, 4.934, 5.244], [9.78, 4.975, 8.338], [0.474, 3.655, 15.647], [6.162, 5.963, 5.734], [6.855, 2.518, 6.096], [9.676, 9.382, 6.64], [8.59, 4.231, 7.513], [10.389, 1.69, 6.06], [5.82, 7.948, 9.321], [3.717, 4.89, 7.565], [0.492, 8.458, 6.394], [7.974, 7.893, 11.263], [9.263, 5.074, 9.861], [5.626, 2.349, 9.545], [0.229, 6.731, 15.038], [3.206, 8.75, 23.434], [1.97, 4.233, 18.631], [5.336, 2.477, 18.261], [3.377, 4.873, 19.83], [1.456, 2.349, 23.004], [1.457, 7.598, 23.001], [8.03, 2.012, 16.065], [6.708, 6.309, 23.37], [8.073, 2.57, 18.316], [3.206, 4.934, 21.903], [4.957, 7.597, 23.002], [8.426, 5.055, 18.155], [2.652, 2.394, 18.386], [-0.176, 2.002, 19.044], [6.178, 7.766, 19.066], [-0.29, 10.184, 21.903], [9.961, 7.273, 19.43], [3.019, 7.506, 19.404], [10.204, 3.5, 23.427], [4.955, 9.064, 21.614], [1.509, 0.715, 18.758], [4.97, 0.751, 19.168], [4.67, 6.489, 19.402], [9.1, 8.848, 16.05], [3.961, 5.893, 15.79], [8.723, 0.23, 17.183], [-0.293, 6.31, 23.37], [3.208, 1.06, 23.376], [1.457, 3.813, 21.612], [8.689, 0.694, 19.154], [1.928, 9.096, 16.077], [8.459, 9.068, 21.61], [1.459, 1.087, 21.422], [8.46, 6.339, 21.416], [8.456, 2.347, 22.996], [-0.292, 8.752, 23.428], [6.399, 4.12, 17.87], [6.704, 3.498, 23.423], [4.953, 1.085, 21.416], [6.708, 1.058, 23.367], [8.072, 6.77, 19.151], [1.172, 8.105, 19.673], [4.956, 6.336, 21.418], [7.221, 9.31, 15.305], [4.955, 2.348, 22.997], [8.456, 3.817, 21.609], [8.462, 1.088, 21.414], [10.206, 4.933, 21.902], [1.459, 6.335, 21.418], [6.707, 10.182, 21.901], [-0.19, 10.082, 19.785], [3.207, 3.501, 23.429], [1.54, 7.267, 14.243], [6.706, 4.934, 21.901], [3.207, 10.183, 21.907], [9.774, 2.612, 15.228], [2.522, 5.236, 17.093], [9.19, 7.2, 14.672], [3.132, -0.004, 19.793], [1.936, 0.58, 16.788], [1.46, 9.062, 21.61], [8.458, 7.6, 22.998], [8.073, 7.845, 17.426], [3.206, 6.308, 23.373], [-0.293, 1.059, 23.373], [4.954, 3.815, 21.607], [3.575, 7.871, 16.261], [6.707, 8.75, 23.427], [6.8, 0.078, 19.697], [0.081, 4.574, 19.698], [4.753, -0.205, 17.494], [1.798, 2.862, 15.217], [7.346, 6.1, 13.835], [9.545, 3.683, 18.58], [0.733, 1.157, 14.104], [0.267, 3.826, 17.264], [4.58, 3.752, 15.749], [5.781, 6.657, 15.294], [6.53, 5.162, 19.744], [3.751, 1.721, 16.274], [7.316, 3.795, 16.131], [5.475, -0.194, 13.628], [3.713, 5.121, 13.767], [1.39, 9.192, 18.06], [10.078, 2.333, 12.347], [0.151, 9.827, 15.168], [4.725, 3.654, 13.976], [5.132, 5.69, 17.567], [0.37, 7.578, 16.44], [6.291, 3.938, 13.347], [5.798, 8.346, 16.844], [2.272, 6.266, 12.421], [7.92, 2.704, 12.263]]}, "notes_on_the_results": {"known_limit": "Where our DFT code holds a lanthanide's 4f shell in the core, it uses pslibrary's PAW files with an added f projector. That projector was set by agreement with VASP, so a repeat in VASP isn't wholly independent. "}, "run_times": ["melt and quench of 2 cells with the learned potential PET-MAD, 64 runs (165 atoms): 2,125 to 6,753 s each on 4 vCPUs (AMD EPYC, Intel Xeon).", "r²SCAN relaxation in our DFT code, 128 runs (165 atoms): 125 to 867 s each on 16 vCPUs (AMD EPYC, Intel Xeon).", "HSE06 single point in our DFT code, 4 runs (165 atoms): 452 to 1,089 s each on 16 vCPUs (AMD EPYC, Intel Xeon)."]}